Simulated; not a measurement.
{"formula": "La2CoGaSb", "space_group": "P4/mmm", "property": "optical response and colour of a metal", "method": {"name": "r²SCAN+rVV10", "program": "dft", "known_error": "In our tests on 21 metals, its reflectance near 633 nm missed the measured one by 4 percentage points in the median, but by 19 to 28 in copper, TiN and AuAl₂, and in an earlier test by 38 in VN."}, "notes": ["The spectrum is that of independent particles, without local fields or spin–orbit coupling. The free electrons' damping isn't calculated, but taken as 0.1 eV. The transitions between bands are smeared by 0.1 eV, and their lifetimes, which would smooth peaks and dips, are left out.", "A reflectance is a flat surface's at normal incidence, and the colour is that of its mirror reflection in daylight. They and ε are means over polarisations. The film is free-standing and has that mean ε, and the sunlight is AM1.5G. The sphere is far smaller than the wavelength, and a value for a range is a mean over photon energy. The dip is the lowest clear local minimum from 390 to 750 nm, and its place is only rough.", "r²SCAN+rVV10 misplaces the f levels of La, so the transitions from or to them are unreliable.", "The lowest plasmon is taken as the first energy at which ε₁ rises through zero with an ε₂ under 2, or under 5 if that zero is sharp. The strongest peak of energy loss can lie far higher. Over 8 eV ε₁ often grazes zero, so the plasmon can be many eV wide, and another zero could have counted. Its energy hasn't been tested against measurement.", "The remaining notes are on the crystal's structure and ground state.", "r²SCAN puts the magnetic metals Cr, Fe and Co too low in energy beside many of their compounds, so one that has been made can seem unstable, most of all where that element is among its competing phases."], "structure": {"cell": {"a": 5.247, "c": 4.575}, "sites": [["La", "2e", 0, 0.5, 0.5], ["Co", "1b", 0, 0, 0.5], ["Ga", "1a", 0, 0, 0], ["Sb", "1c", 0.5, 0.5, 0]], "relaxed_in": "r²SCAN+rVV10", "starting_structure": "a calculated one from the Alexandria database"}, "values": {"unscreened_plasma_energy_of_free_electrons_eV": 3.73, "least_unscreened_plasma_energy_over_polarisations_eV": 3.53, "polarisation_of_plasmon_and_onset": "none, as they are those of the mean ε", "lowest_plasmon_eV": 13.12, "interband_onset_eV": null, "reflectance_percent": {"450 nm": 46, "550 nm": 49, "633 nm": 50, "650 nm": 50}, "permittivity_at_633_nm": {"ε1": 5.3, "ε2": 18}, "dip_in_reflectance": {"wavelength_nm": 440, "reflectance_percent": 46}, "interband_ε2": {"0.5 eV": 27, "0.75 eV": 18, "1 eV": 14, "1.25 eV": 20, "1.5 eV": 16, "2 eV": 18, "3 eV": 16, "5 eV": 7.9}, "colour_CIELAB": {"L*": 75, "a*": 1, "b*": 2, "C*": 2}, "sunlight_absorbed_by_an_opaque_piece_percent": 51, "daylight_through_a_10_nm_film_percent": 26, "width_of_hyperbolic_range_eV": 0.0, "absorption_of_a_small_sphere_in_water_um2_per_um3": {"400 to 700 nm": 12, "700 to 1350 nm": 4.9}, "mean_interband_ε2_from_800_to_2500_nm": 18}, "ground_state": {"method": "r²SCAN+rVV10", "program": "dft", "energy_above_hull_meV_per_atom": 148, "magnetic_order": "none"}, "notes_on_the_results": {"notes": ["The free electrons' plasma energy is 3.73 eV (3.8 across c and 3.5 along c). The mean ε₁ first rises through zero at 0.90 eV, but with an ε₂ of 16 that is too damped to count as a plasmon. The lowest zero that is sharp, or has little loss, is the plasmon at 13.12 eV.", "Up to 8 eV, the mean ε₂ of the transitions between bands has local peaks of 27 at 0.4 eV and 20 at 1.8 eV. It is already over 1 at 0.3 eV, the lowest energy that is looked at, so no onset is given. A clear window, in which it stays under 1 just above the plasmon, is looked for only where the plasmon lies under 5 eV.", "At 633 nm, by axis, ε is 1.1 + 22i across c and 14 + 12i along c. Depending on the polarisation, it reflects 54% across c and 41% along c, a contrast of 13 points.", "Between 0.5 and 5 eV, a small sphere of it in water absorbs with its most prominent peak at 0.82 eV, where its cross-section for each volume is 7.1 μm² per μm³ and ε is −1.9 + 5.7i for the polarisation that absorbs most. By 5 eV that cross-section has risen further, to 66. The sphere's plasmon needs ε₁ near −3.5 and a small ε₂.", "From 3.19 eV to 3.41 eV, ε₁ is negative for one polarisation and positive for another. But to count as hyperbolic it has to be larger in size than ε₂ in both, and no such range is 0.05 eV wide. Within that stretch it comes nearest at 3.38 eV, where ε is −0.84 + 15i across c and 1.4 + 20i along c."]}, "run_times": {"this_property": ["r²SCAN+rVV10 single point with independent-particle optics (5 atoms, 490 k-points, 245-point k-mesh for the optics, 100 bands, k·p interpolation between the k-points): 87 s on 4 vCPUs (Intel Xeon)."]}}